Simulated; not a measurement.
{"formula": "RbBiCu2F8", "space_group": "I422", "property": "refractive index and optical absorption", "method": {"name": "r²SCAN by independent particles, moved to HSE06's gap, without excitons, local fields, phonons or spin–orbit coupling", "program": "dft", "known_error": "We have no test on magnets, and in our tests on 54 other crystals with direct gaps over 1.2 eV, it missed the refractive index measured below the gap by 3% on average."}, "notes": ["Spin–orbit coupling, which is left out, narrows the band gap by an estimated 0.11 eV, and may move the onsets by as much.", "The onsets share the error of HSE06's gap. In our tests on 44 magnetic insulators of 3d metals, HSE06 missed the measured gap, mostly an edge of absorption, by 0.7 eV on average, and was usually too wide.", "The remaining notes are on the crystal's structure and ground state.", "With spin–orbit coupling a gap in r²SCAN is usually too narrow, so it needn't be nearer the real one than the gap without.", "r²SCAN can choose the wrong magnetic order, or give one to a crystal that really has none."], "caution": "Some of these results are doubtful; see the notes after them.", "structure": {"cell": {"a": 5.869, "c": 10.414}, "sites": [["Rb", "2a", 0, 0, 0], ["Bi", "2b", 0, 0, 0.5], ["Cu", "4d", 0, 0.5, 0.25], ["F", "16k", 0.1339, 0.3077, 0.6259]], "relaxed_in": "r²SCAN", "starting_structure": "a calculated one, made by putting other elements into a structure from the Materials Project or the Crystallography Open Database and relaxing it with the learned potential PET-OMat"}, "values": {"refractive_index_at_long_wavelengths": 1.58, "electronic_permittivity": 2.51, "refractive_index_at_589_nm": 1.6, "refractive_index_at_589_nm_by_polarisation": {"across c": 1.59, "along c": 1.62}, "birefringence_at_long_wavelengths": 0.027, "birefringence_at_589_nm": 0.032, "abbe_number": 46, "onset_of_direct_absorption_at_1_per_μm_eV": 4.93, "onset_above_band_gap_eV": 0.21, "onset_of_direct_absorption_at_10_per_μm_eV": 4.94, "direct_absorption_at_589_nm_per_μm": 0, "efficiency_of_an_ideal_solar_cell_0.5_μm_thick_by_direct_absorption_percent": 0.0}, "ground_state": {"method": "r²SCAN", "program": "dft", "energy_above_hull_meV_per_atom": 30, "magnetic_order": "antiferromagnetic"}, "notes_on_the_results": {"notes": ["Every transition is moved up by 2.57 eV, which makes the least direct gap 4.93 eV, as in HSE06. The band gap in HSE06 is 4.72 eV, and without phonons nothing is absorbed between the two.", "The transition across r²SCAN's least direct gap is weak: its Kane energy 2|p|²/m is 0.03 eV, as a mean over polarisations (0.04 across c and 0.00 along c). That is summed over the 2 transitions within about 0.03 eV of the lowest. No transition at that point up to 3.0 eV higher has a mean Kane energy of 1 eV. But absorption is strong just above that gap, so the transition across the least direct gap doesn't describe the edge.", "Up to 12 eV, the mean ε₂, smoothed by 0.1 eV, has 6 peaks, of which the lowest in energy and the most prominent are 0.63 at 5.8 eV, 0.84 at 7.1 eV, 2.0 at 8.7 eV and 2.2 at 10.5 eV.", "The shift exceeds the gap that it corrects, so the strength of the absorption near the edge is uncertain. Where that absorption is strong, the index is uncertain too, even at long wavelengths. In a magnet one shift for all transitions is crude, and those within an ion's own shell, which colour many such crystals, are missing. If p, d or f levels of Bi form a band edge, spin–orbit coupling mixes them, which can brighten a weak or forbidden transition, though not one that parity forbids.", "The remaining notes are on the crystal's structure and ground state.", "Without a U, the gap in r²SCAN of a compound with moments on an open d shell can be several times too narrow."]}, "run_times": {"this_property": ["HSE06 single point with band energies (24 atoms, 18 k-points, bands at 6 k-points, spin-polarised): 68 s on 16 vCPUs (Intel Xeon).", "r²SCAN single point with independent-particle optics (24 atoms, 128 k-points, 194 bands, k·p interpolation between the k-points, spin-polarised): 53 s on 16 vCPUs (AMD EPYC).", "r²SCAN single point with independent-particle optics (24 atoms, 128 k-points, 1 k-point for the optics, 35 empty bands, spin-polarised): 40 s on 16 vCPUs (AMD EPYC).", "Together these used 43 vCPU-minutes."]}}